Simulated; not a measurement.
{"formula": "Zr3MoAl8", "space_group": "R3m", "property": "electric field gradients and quadrupole couplings", "method": {"name": "r²SCAN", "program": "dft", "known_error": "In our tests on 74 crystals, 83 quadrupole couplings of various elements lay typically 10% from the measured ones, and within 25% four times in five, though small ones can be far off."}, "notes": ["The gradients are for atoms at rest. Vzz is the tensor's principal value of largest size. A coupling is the size of eQVzz/h, for the isotope's tabulated quadrupole moment Q (Stone, IAEA, INDC(NDS)-0833, 2021). A site's number counts its element's sites in the structure's order."], "caution": "Some of these results are doubtful; see the notes after them.", "structure": {"cell": {"a": 5.222, "c": 25.617}, "sites": [["Zr", "3a", 0, 0, 0], ["Zr", "3a", 0, 0, 0.1274], ["Zr", "3a", 0, 0, 0.5053], ["Mo", "3a", 0, 0, 0.6258], ["Al", "3a", 0, 0, 0.3144], ["Al", "3a", 0, 0, 0.815], ["Al", "9b", 0.1665, 0.8335, 0.397], ["Al", "9b", 0.166, 0.834, 0.8987]], "relaxed_in": "r²SCAN", "starting_structure": "a calculated one from the Alexandria database"}, "values": {"sites": {"Zr1": {"Vzz_1e21_V_per_m2": -0.99, "asymmetry": 0.0, "isotope": "91Zr", "quadrupole_coupling_size_MHz": 4.19, "highest_NQR_line_MHz": 1.26}, "Zr2": {"Vzz_1e21_V_per_m2": -0.43, "asymmetry": 0.0, "isotope": "91Zr", "quadrupole_coupling_size_MHz": 1.84, "highest_NQR_line_MHz": 0.553}, "Zr3": {"Vzz_1e21_V_per_m2": 0.09, "asymmetry": 0.0, "isotope": "91Zr", "quadrupole_coupling_size_MHz": 0.38, "highest_NQR_line_MHz": 0.114}, "Mo": {"Vzz_1e21_V_per_m2": -0.99, "asymmetry": 0.0, "isotope": "95Mo", "quadrupole_coupling_size_MHz": 0.527, "highest_NQR_line_MHz": 0.158}, "Al1": {"Vzz_1e21_V_per_m2": -0.36, "asymmetry": 0.0, "Vzz_axis": "along c", "isotope": "27Al", "quadrupole_coupling_size_MHz": 1.28, "highest_NQR_line_MHz": 0.384}, "Al2": {"Vzz_1e21_V_per_m2": 0.93, "asymmetry": 0.0, "Vzz_axis": "along c", "isotope": "27Al", "quadrupole_coupling_size_MHz": 3.31, "highest_NQR_line_MHz": 0.992}, "Al3": {"Vzz_1e21_V_per_m2": -0.69, "asymmetry": 0.41, "Vzz_axis": "at right angles to c", "isotope": "27Al", "quadrupole_coupling_size_MHz": 2.46, "highest_NQR_line_MHz": 0.715}, "Al4": {"Vzz_1e21_V_per_m2": -0.53, "asymmetry": 0.03, "Vzz_axis": "at 60° to its shortest bond (to Al)", "isotope": "27Al", "quadrupole_coupling_size_MHz": 1.88, "highest_NQR_line_MHz": 0.564}}}, "ground_state": {"method": "r²SCAN", "program": "dft", "energy_above_hull_meV_per_atom": 92, "magnetic_order": "none"}, "notes_on_the_results": {"notes": ["By Löwdin's projections, Al2's p orbital along the axis of Vzz holds 0.68 electrons, and the two across it 0.83 each on average; Al3's p orbital along the axis of Vzz holds 0.84 electrons, and the two across it 0.75 each on average; Al4's p orbital along the axis of Vzz holds 0.82 electrons, and the two across it 0.75 each on average. These counts move charge from anions to cations, so they compare only between sites with like neighbours, and to about 0.03 electron. In our tests an imbalance of under 0.2 electron followed the gradient poorly.", "At Zr1, Zr2, Zr3 and Mo, a coarser mesh of k-points may change the gradient by up to a quarter, or by 0.04 × 10²¹ V/m² where it is small."]}, "run_times": {"this_property": ["r²SCAN single point with electric field gradients (12 atoms, 864 k-points): 7 s on 16 vCPUs (AMD EPYC).", "r²SCAN single point with electric field gradients (12 atoms, 500 k-points): 13 s on 4 vCPUs (AMD EPYC).", "r²SCAN single point (12 atoms, 500 k-points): 37 s on 4 vCPUs (Intel Xeon).", "Together these used 5.2 vCPU-minutes."]}}